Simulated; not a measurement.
{"formula": "MoNi4Rh", "space_group": "C2/m", "property": "magnetic ground state among collinear orders", "method": {"name": "r²SCAN", "program": "dft", "known_error": "On metals of V to Ni other than oxides and halides in our tests, it told rightly whether a magnet has a net moment or is an antiferromagnet in 82 of 96, made strong magnets' net moments 14% too large on average, and gave moments to 13 of 22 that have no magnetic order. Its competing phases and elements may have used any of our builds. Put on one zero, their energies agreed within 0.13 meV per atom in nine of ten, but about one magnetic run in fifty ended in another state."}, "notes": ["The moments are spins alone, and a site's is that within a sphere whose radius is about 0.4 of its atom's shortest bond.", "A label such as Ni1 counts that element's sites, in the structure's order.", "Moments that are too large can reverse the polarisation's sign, as they do in iron.", "In our tests r²SCAN made most magnetic metals' net moments too large, a few by over half. A weak moment can be several times too large, and even a large one may not be real."], "caution": "Some of these results are doubtful; see the notes after them.", "structure": {"cell": {"a": 4.446, "b": 7.623, "c": 4.439, "beta": 109.33}, "sites": [["Mo", "2a", 0, 0, 0], ["Ni", "4g", 0, 0.3318, 0], ["Ni", "4h", 0, 0.1676, 0.5], ["Rh", "2d", 0, 0.5, 0.5]], "relaxed_in": "r²SCAN", "starting_structure": "a calculated one from the Alexandria database"}, "values": {"magnetic_order": "ferromagnetic", "kind_of_order_is_decided_in_this_method": true, "net_moment_μB_per_formula_unit": 1.74, "magnetisation_T": 0.29, "site_moments_μB": {"Mo": 0.07, "Ni1": 0.18, "Ni2": 0.49, "Rh": 0.42}, "spin_polarisation_at_fermi_level_percent": -3, "list_of_orders": [{"order": "parallel spins", "energy_meV_per_magnetic_atom": 0}, {"order": "spins opposed in 2/3 of the Ni2–Ni2 pairs at 4.44 Å (0.4 μB on only half of the Ni)", "energy_meV_per_magnetic_atom": 8.2}, {"order": "no moments", "energy_meV_per_magnetic_atom": 15.1}]}, "ground_state": {"method": "r²SCAN", "program": "dft", "energy_above_hull_meV_per_atom": 86}, "notes_on_the_results": {"notes": ["By their coarse meshes of k-points, the list's energies can be several meV off.", "The polarisation is averaged over about 0.1 eV, and is negative since it favours the minority spin.", "DFT often gives a metal weak moments that the real one lacks, so this one's may not be real.", "This is the lowest state found from 27 collinear starts. The list's distances and energies, per magnetic atom, are from rougher runs with fewer k-points, on the structure relaxed from parallel spins. With the full k-points, and relaxed only where that promised a gain, the best other state lies 8.4 meV per magnetic atom higher. The atoms that count as magnetic here are half of the Ni and all of the Rh."]}}